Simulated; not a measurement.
{"formula": "Tl2GaTiCl6", "space_group": "P-1", "property": "relaxed structure and formation energy", "method": {"name": "r²SCAN+U+rVV10 (U = 1.4 eV on Ti)", "program": "our DFT code", "known_error": "On oxides and halides with a U in our tests, it missed measured formation enthalpies by 0.03 eV per atom and volumes by 2% on average. Its competing phases and elements may have used any of our builds. Put on one zero, their energies agreed within 0.13 meV per atom in nine of ten, but about one magnetic run in fifty ended in another state."}, "notes": ["The values with spin–orbit coupling rest on a further run, with no atom moved and the spins started along c. All the others leave it out. In our tests on six compounds, our DFT code and VASP differed by 0.01 eV per atom on average in the coupling's effect on the formation energy.", "The hull is built from a list of measured and predicted phases of these elements, in the same method. Most of those were relaxed by a learned potential and then loosely by DFT, which in a few left the potential's cell as it was.", "The energies of the metals with a U, and of O₂, F₂ and Cl₂, each have a shift that is fitted to measured formation enthalpies.", "A label such as Cl1 counts that element's sites, in the structure's order.", "The formation energy is relative to hcp Tl, α-Ga, Ti's fitted energy and Cl₂'s fitted energy.", "Our list of phases has no other structure of this formula, so none was compared.", "In our tests on five chlorides and bromides, the gap in r²SCAN with a U was up to 1.5 eV too narrow.", "r²SCAN+U+rVV10 can choose the wrong magnetic order, or give one to a crystal that really has none.", "A U can give moments to a compound with one d electron that really has none, as it does the metal SrVO₃, and VO₂, whose ions really pair.", "With a U, an order of the d orbitals can distort a crystal far more than it really does."], "caution": "Some of these results are doubtful; see the notes after them.", "values": {"formation_energy_eV_per_atom": -1.375, "energy_above_hull_meV_per_atom": 62, "band_gap_eV": 1.52, "gap_is_direct": false, "least_direct_gap_eV": 1.7, "density_g_per_cm3": 4.53, "volume_Å3_per_atom": 27.11, "magnetic_order": "ferromagnetic", "kind_of_order_is_decided_in_this_method": false, "net_moment_μB_per_formula_unit": 1.0, "formation_energy_with_spin_orbit_eV_per_atom": -1.337, "band_gap_with_spin_orbit_eV": 1.51, "dimensions_of_bonding": 3, "is_polar": false, "nearest_neighbours_Å": {"Ti–Cl": 2.42, "Ga–Cl": 2.89, "Tl–Cl": 3.17}, "neighbours": {"Tl": "8 Cl at 3.17 to 3.72 Å [1 more Cl at 3.85 Å]", "Ga": "6 Cl at 2.89 Å [GaCl₆ octahedron, angles 79 to 101°]", "Ti": "6 Cl (2 at 2.42, 2 at 2.43 and 2 at 2.45 Å) [TiCl₆ octahedron]", "Cl1": "1 Ti at 2.42 Å, 1 Ga at 2.89 Å and 2 Tl at 3.21 and 3.31 Å", "Cl2": "1 Ti at 2.45 Å, 1 Ga at 2.89 Å and 3 Tl (1 at 3.17, 1 at 3.29 and 1 at 3.72 Å)", "Cl3": "1 Ti at 2.43 Å, 1 Ga at 2.89 Å and 3 Tl (1 at 3.20, 1 at 3.41 and 1 at 3.68 Å)"}, "lowest_mixture_of_other_formulas": [{"formula": "Tl3Ti2Cl9", "space_group": "Cmc2_1", "share_of_atoms": 0.7, "formation_energy_eV_per_atom": -1.616, "structure_is_by_analogy": true}, {"formula": "TlGaCl3", "space_group": "P2_1/c", "share_of_atoms": 0.25, "formation_energy_eV_per_atom": -1.224, "structure_is_from": "Alexandria"}, {"formula": "Ga", "share_of_atoms": 0.05}], "energy_above_that_mixture_meV_per_atom": 62}, "structure": {"cell": {"a": 6.913, "b": 6.966, "c": 7.02, "alpha": 66.08, "beta": 66.27, "gamma": 66.27}, "sites": [["Tl", "2i", 0.2518, 0.2426, 0.2542], ["Ga", "1a", 0, 0, 0], ["Ti", "1h", 0.5, 0.5, 0.5], ["Cl", "2i", 0.1862, 0.3543, 0.6958], ["Cl", "2i", 0.2966, 0.8115, 0.6508], ["Cl", "2i", 0.3559, 0.708, 0.1883]], "relaxed_in": "r²SCAN+U+rVV10 (U = 1.4 eV on Ti)", "before_relaxation": {"source": "a calculated one from the Alexandria database", "space_group": "R-3", "cell": {"a": 7.645, "c": 17.367}, "sites": [["Tl", "6c", 0, 0, 0.2639], ["Ga", "3a", 0, 0, 0], ["Ti", "3b", 0, 0, 0.5], ["Cl", "18f", 0.0463, 0.4462, 0.2482]]}}, "notes_on_the_results": {"notes": ["DFT reaches this structure both by itself and after a learned potential has taken the relaxation's first steps. No distortion of lower symmetry was looked for, except any that an order of spins or orbitals brings, so the crystal may be unstable against one.", "Another state ties with parallel spins, which are shown by convention.", "The lowest orders that were compared lie within 1 meV per magnetic atom of each other, so in this method the crystal would order only below about 10 K, if at all, unless other pairs of spins couple more strongly.", "The crystal's relaxation began in space group R-3 with 10 atoms in the primitive cell, and didn't keep that symmetry.", "Through its 8 Cl, Tl shares a face with 1 Ti, edges with 5 Tl, 4 Ga and 2 Ti, and corners with 4 Tl and 1 Ti. Through its 6 Cl, Ga shares edges with 8 Tl, and corners with 6 Ti. Through its 6 Cl, Ti shares faces with 2 Tl, edges with 4 Tl, and corners with 2 Tl and 6 Ga.", "The magnetic order is undecided, since the lowest states are too close to rank with confidence.", "The gap depends on the order: in r²SCAN+U+rVV10 and on the same k-points, another state, with opposed spins and no net moment, has a gap that is 0.11 eV wider.", "Occupations of the d shells' natural orbitals, out of 1 for each spin, with U = 1.4 eV on Ti: Ti, majority 0.99, 0.27, 0.24, 0.10 × 2 and minority 0.23, 0.22, 0.09 × 2, 0.07.", "The electrons with a U may settle in several states, and this is the lowest that a search found in this cell. The orbitals with a U have less symmetry than the starting structure, and the atoms were free to follow.", "The band gap is indirect, from a point near k = (0.53, 0.55, 0.27) to the zone-boundary point k = (0, 0.5, 0). Both edges of the gap belong to the majority spin. The least direct gap within one spin lies at the zone-boundary point k = (0.5, 0.5, 0.5). Here k is in the reciprocal axes of the conventional cell."]}, "run_times": {"relaxation_and_ground_state": ["The learned potential PET-MAD, first guess at the structure, which DFT may not use (10 atoms): 10 s on 4 vCPUs (Intel Xeon).", "Our DFT code, r²SCAN+U+rVV10 single point, 2 runs (10 atoms, 50 k-points, spin-polarised): 39 to 73 s each on 4 vCPUs (Intel Xeon).", "Our DFT code, r²SCAN+U+rVV10 search for the lowest filling of the orbitals, 6 runs (10 atoms, spin-polarised, light settings): from 2.5 min to 8.5 min (both of those: 12 k-points) on 4 vCPUs (Intel Xeon), summing to 32 min.", "Our DFT code, r²SCAN+U+rVV10 single point, 36 runs (10 atoms): from 13 s (3×3×3 k-mesh, spin-polarised, light settings) to 1.9 min (50 k-points, spin-polarised) on 4 vCPUs (Intel Xeon), summing to 29 min.", "Our DFT code, r²SCAN+U+rVV10 single point, 14 runs (20 atoms, 18 k-points, spin-polarised, light settings): 8 to 33 s each on 16 vCPUs, summing to 4.1 min.", "Our DFT code, r²SCAN+U+rVV10 relaxation, 12 runs (spin-polarised): from 11 s (10 atoms, 3×3×3 k-mesh, 5 steps) to 3.5 min (10 atoms, 150 k-points, 9 steps) on 16 vCPUs, summing to 18 min.", "Our DFT code, r²SCAN+U+rVV10 single point with band energies, 4 runs (10 atoms, spin-polarised): from 8 s (3×3×3 k-mesh, bands at 15 k-points) to 30 s (144 k-points, bands at 30 k-points) on 16 vCPUs (Intel Xeon), summing to 89 s.", "Our DFT code, r²SCAN+U+rVV10+SOC single point with band energies (10 atoms, 3×3×3 k-mesh, bands at 15 k-points): 20 s on 16 vCPUs (Intel Xeon).", "Together these used 11 vCPU-hours."]}}